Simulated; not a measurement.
{"formula": "K3TcO3", "space_group": "Cmcm", "property": "magnetic ground state among collinear orders", "method": {"name": "r²SCAN", "program": "dft", "known_error": "On insulators without a U in our tests, it told rightly whether a magnet has a net moment or is an antiferromagnet in 124 of 135, missed measured ordered moments by 0.4 μB on average, and gave an order to 9 of 22 that really have none. Its competing phases and elements may have used any of our builds. Put on one zero, their energies agreed within 0.13 meV per atom in nine of ten, but about one magnetic run in fifty ended in another state."}, "notes": ["The moments are spins alone, and a site's is that within a sphere whose radius is about 0.4 of its atom's shortest bond. That holds only a third to three quarters of a 4d or 5d ion's spin.", "A label such as O2 counts that element's sites, in the structure's order."], "caution": "Some of these results are doubtful; see the notes after them.", "values": {"magnetic_order": "antiferromagnetic", "kind_of_order_is_decided_in_this_method": true, "net_moment_μB_per_formula_unit": 0.0, "site_moments_μB": {"Tc": [0.9, -0.9], "O2": [0.11, -0.11], "O1": [0.1, -0.1]}, "list_of_orders": [{"order": "the ground state's order (spins opposed in all of the Tc–Tc pairs at 5.35 Å, all at 5.43 Å, none at 7.23 Å and all at 7.25 Å)", "energy_meV_per_magnetic_atom": -3.4}, {"order": "spins opposed in half of the Tc–Tc pairs at 5.35 Å, half at 5.43 Å, all at 7.23 Å and half at 7.25 Å", "energy_meV_per_magnetic_atom": -2.3}, {"order": "spins opposed in half of the Tc–Tc pairs at 5.35 Å, half at 5.43 Å, half at 7.23 Å and half at 7.25 Å", "energy_meV_per_magnetic_atom": -2.2}, {"order": "spins opposed in none of the Tc–Tc pairs at 5.35 Å, all at 5.43 Å, all at 7.23 Å and none at 7.25 Å", "energy_meV_per_magnetic_atom": -2.2}, {"order": "parallel spins", "energy_meV_per_magnetic_atom": 0}]}, "structure": {"cell": {"a": 9.07, "b": 11.252, "c": 5.582}, "sites": [["K", "4c", 0, 0.1062, 0.25], ["K", "8g", 0.2033, 0.3882, 0.25], ["Tc", "4c", 0, 0.7027, 0.25], ["O", "4c", 0, 0.8662, 0.25], ["O", "8g", 0.1784, 0.6263, 0.25]], "relaxed_in": "r²SCAN", "starting_structure": "a calculated one from the Alexandria database"}, "ground_state": {"method": "r²SCAN", "program": "dft", "energy_above_hull_meV_per_atom": 0}, "notes_on_the_results": {"notes": ["By their coarse meshes of k-points, the list's energies can be several meV off.", "The crystal's relaxation began in space group P2_1/m with 14 atoms in the primitive cell, and ended within 0.03 Å of the higher symmetry of space group Cmcm.", "Learned potentials relaxed some other structures of this formula and put them higher, and DFT didn't calculate them, so one may still be lower.", "Spins are opposed in all of the Tc–Tc pairs at 5.35 Å and in all at 5.43 Å. The spins form alternating (110) layers, 2.9 to 4.2 Å apart.", "This is the lowest state found from ten collinear starts. The list's distances and energies, per Tc, are from rougher runs with fewer k-points, on the structure relaxed from parallel spins. With the two compared states relaxed and with the full k-points, this state lies 3.4 meV per Tc below parallel spins. The list leaves out further states, from −2.1 up.", "Without a U, the gap in r²SCAN of a compound with moments on an open d shell can be several times too narrow."]}}